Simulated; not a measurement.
{"formula": "AcAgHg", "space_group": "P-6m2", "property": "optical response and colour of a metal", "method": {"name": "r²SCAN", "program": "dft", "known_error": "In our tests on 21 metals, its reflectance near 633 nm missed the measured one by 4 percentage points in the median, but by 19 to 28 in copper, TiN and AuAl₂, and in an earlier test by 38 in VN."}, "notes": ["The spectrum is that of independent particles, without local fields or spin–orbit coupling. The free electrons' damping isn't calculated, but taken as 0.1 eV. The transitions between bands are smeared by 0.1 eV, and their lifetimes, which would smooth peaks and dips, are left out.", "A reflectance is a flat surface's at normal incidence, and the colour is that of its mirror reflection in daylight. They and ε are means over polarisations. The film is free-standing and has that mean ε, and the sunlight is AM1.5G. The sphere is far smaller than the wavelength, and a value for a range is a mean over photon energy. The dip is the lowest clear local minimum from 390 to 750 nm, and its place is only rough.", "r²SCAN puts the filled d bands of Ag too high, so any transitions from them begin too low, in a true metal by some tenths of an eV.", "The lowest plasmon is taken as the first energy at which ε₁ rises through zero with an ε₂ under 2, or under 5 if that zero is sharp. The strongest peak of energy loss can lie far higher."], "values": {"unscreened_plasma_energy_of_free_electrons_eV": 4.61, "least_unscreened_plasma_energy_over_polarisations_eV": 3.72, "polarisation_of_plasmon_and_onset": "across c", "lowest_plasmon_eV": 7.45, "interband_onset_eV": null, "reflectance_percent": {"450 nm": 47, "550 nm": 69, "633 nm": 73, "650 nm": 73}, "permittivity_at_633_nm": {"ε1": -14, "ε2": 13}, "dip_in_reflectance": {"wavelength_nm": 410, "reflectance_percent": 40}, "interband_ε2": {"0.5 eV": 64, "0.75 eV": 61, "1 eV": 40, "1.25 eV": 28, "1.5 eV": 23, "2 eV": 12, "3 eV": 6.5, "5 eV": 4.1}, "plasmonic_quality_−ε1/ε2_at_633_nm": 1.1, "colour_CIELAB": {"L*": 86, "a*": -2, "b*": 19, "C*": 19}, "sunlight_absorbed_by_an_opaque_piece_percent": 33, "daylight_through_a_10_nm_film_percent": 39, "width_of_hyperbolic_range_eV": 0.0, "absorption_of_a_small_sphere_in_water_um2_per_um3": {"400 to 700 nm": 30, "700 to 1350 nm": 4.3}, "mean_interband_ε2_from_800_to_2500_nm": 43}, "structure": {"cell": {"a": 4.962, "c": 3.921}, "sites": [["Ac", "1a", 0, 0, 0], ["Ag", "1d", "1/3", "2/3", 0.5], ["Hg", "1f", "2/3", "1/3", 0.5]], "relaxed_in": "r²SCAN", "starting_structure": "a calculated one from the Open Quantum Materials Database"}, "ground_state": {"method": "r²SCAN", "program": "dft", "energy_above_hull_meV_per_atom": 0, "magnetic_order": "none"}, "notes_on_the_results": {"notes": ["The free electrons' plasma energy is 4.61 eV (5.0 across c and 3.7 along c). The plasmon is given for light polarised across c, where the crystal conducts best. That polarisation's ε₁ first rises through zero at 3.02 eV, but with an ε₂ of 5.8 that is too damped to count as a plasmon. The lowest zero that is sharp, or has little loss, is the plasmon at 7.45 eV. By axis, the lowest plasmons are: 7.45 eV (a zero at 3.02 eV is too damped) across c and none under 8 eV (a zero at 0.57 eV is too damped) along c.", "Up to 8 eV, the mean ε₂ of the transitions between bands has a local peak of 74 at 0.6 eV. For light polarised across c, the ε₂ of the transitions between bands is already over 1 at 0.3 eV, the lowest energy that is looked at, so no onset is given. A clear window, in which it stays under 1 just above the plasmon, is looked for only where the plasmon lies under 5 eV.", "At 633 nm, depending on the polarisation, it reflects 74% across c and 72% along c, a contrast of 2 points.", "Between 0.5 and 5 eV, a small sphere of it in water absorbs with its most prominent peak at 2.69 eV, where its cross-section for each volume is 48 μm² per μm³ and ε is −2.9 + 5.1i for the polarisation that absorbs most. By 5 eV that cross-section has risen further, to 95. The sphere's plasmon needs ε₁ near −3.5 and a small ε₂.", "From 3.02 eV to 3.26 eV, ε₁ is negative for one polarisation and positive for another, and that is the widest of several such stretches. But to count as hyperbolic it has to be larger in size than ε₂ in both, and no such range is 0.05 eV wide. Within that stretch it comes nearest at 3.12 eV, where ε is 0.65 + 6.6i across c and −4.6 + 7.9i along c."]}, "run_times": {"this_property": ["r²SCAN single point with independent-particle optics (3 atoms, 891 k-points, 36 empty bands, k·p interpolation between the k-points): 24 min on 4 vCPUs (Intel Xeon)."]}}